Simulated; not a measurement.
{"formula": "InIrO4", "space_group": "P2_1/c", "property": "electronic permittivity and Born charges", "method": {"name": "HSE06 perturbation theory, with the ions held, on the structure from r²SCAN, in its magnetic order", "program": "dft", "known_error": "In our tests of HSE06 on 15 magnetic insulators, beside four in which it gave no value or didn't finish, the electronic permittivity was typically 6% from the measured one, and no crystal's mean error was much over 10%, except in two compounds of Eu, whose values were 20 and 51% too high, but no tested crystal had a moment on a 4d or 5d metal."}, "notes": ["HSE06, or a U, can also open a gap in a crystal that is really a metal, and an insulator's response then doesn't apply to it.", "The structure's stability wasn't tested in HSE06.", "The remaining notes are on the crystal's structure and ground state.", "Without a U, r²SCAN can turn an insulating oxide or halide with moments into a metal.", "The magnetic orders were compared without spin–orbit coupling, which is strong on Ir, and can change which is lowest.", "r²SCAN can give a metal moments that are too large, or that the real one lacks, and can choose the wrong order."], "caution": "Some of these results are doubtful; see the notes after them.", "structure": {"cell": {"a": 5.741, "b": 4.683, "c": 5.545, "beta": 108.92}, "sites": [["In", "2a", 0, 0, 0], ["Ir", "2d", 0.5, 0, 0.5], ["O", "4e", 0.1693, 0.1601, 0.3713], ["O", "4e", 0.3709, 0.7104, 0.6739]], "relaxed_in": "r²SCAN", "starting_structure": "a calculated one from the Open Quantum Materials Database"}, "values": {"electronic_permittivity": null, "refractive_index": null, "principal_refractive_indices": null, "birefringence": null, "reflectance_below_the_gap": null, "electronic_polarisability_Å3_per_formula_unit": null, "electronic_permittivity_tensor": null, "born_charges_e": null}, "ground_state": {"method": "r²SCAN", "program": "dft", "energy_above_hull_meV_per_atom": 24, "magnetic_order": "antiferromagnetic"}, "notes_on_the_results": {"notes": ["The numbers that follow are only as calculated, and are too unsure to count as results. The response to a field didn't converge with the k-points of our usual mesh, and a run on a finer one gave no result.", "Electronic permittivity ε∞, with the ions held: 9.65 along b, and from 7.21 to 10.91 in the plane of a and c, with a mean of 9.26. Well below the gap and above the vibrations, the mean gives a refractive index of 3.042, and the birefringence is 0.617.", "Born charges in e, as means over directions: In +3.99 (principal values +2.32, +4.04 and +5.62), Ir +7.13 (principal values +4.65, +7.69 and +9.05), O1 −2.43 (principal values −4.10, −1.83 and −1.36), O2 −3.13 (principal values −6.31, −1.82 and −1.26).", "The crystal has no gap in r²SCAN, and a separate run found one of 0.87 eV in HSE06. That gap is without spin–orbit coupling, which could narrow or close it.", "Where the gap without exact exchange is narrow or closed, as it is here, HSE06's electronic permittivity can be far off.", "The remaining notes are on the crystal's structure and ground state.", "By the formula's charges, its Ir has four 5d electrons, and in an octahedron spin–orbit coupling usually leaves such an ion with no moment (J = 0). So the real crystal may well have no moments on Ir, and no order of them. In our tests K₂OsBr₆ and Ba₂YIrO₆ kept their moments even with the coupling, though both are really non-magnetic (Warzanowski et al., doi:10.1103/PhysRevB.108.125120, 2023; and Hammerath et al., arXiv:1707.06027, 2017)."]}, "run_times": {"this_property": ["HSE06 single point (24 atoms, 32 k-points, spin-polarised): 43 s on 16 vCPUs (AMD EPYC).", "HSE06 DFPT permittivity and Born charges with their ground state (24 atoms, 32 k-points, spin-polarised): 38 min on 32 vCPUs (AMD EPYC).", "PBEsol+U single point, 12 runs (24 atoms, spin-polarised): from 9 s (24 k-points, light settings) to 29 s (32 k-points) on 4 vCPUs (AMD EPYC), summing to 3.5 min.", "PBEsol+U single point (24 atoms, 324 k-points, spin-polarised): 24 s on 16 vCPUs (AMD EPYC).", "PBEsol+U search for the lowest filling of the orbitals, 2 runs (24 atoms, 8 k-points, spin-polarised, light settings): 8 to 83 s each on 4 vCPUs (AMD EPYC).", "PBEsol+U single point with band energies, 2 runs (24 atoms, 324 k-points, spin-polarised): 22 s (bands at 21 k-points) and 48 s (bands at 240 k-points) on 16 vCPUs (AMD EPYC).", "HSE06 DFPT permittivity and Born charges with their ground state, unfinished (24 atoms, 128 k-points, spin-polarised): 14 h on 32 vCPUs (AMD EPYC).", "Together these used 468 vCPU-hours."]}}